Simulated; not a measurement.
{"formula": "La3Sn", "space_group": "Pm-3m", "property": "electron–phonon coupling and superconductivity", "method": {"name": "An attempt at harmonic phonons and their coupling to the electrons by linear response in r²SCAN, without spin–orbit coupling, and then at the isotropic Eliashberg equations, with an assumed μ* of 0.13, the conventional value (arXiv:cond-mat/9604124), which we take at the phonons' root mean square energy", "program": "dft", "known_error": "In our tests on 39 superconductors it gave 0.3 to 5.5 times the measured transition temperature, and typically 1.3 times, on 20 its λ was typically 1.5 times the value inferred from experiment, and a few metals that hardly superconduct, or don't, got transitions of up to 12 K."}, "caution": "Some of these results are doubtful; see the notes after them.", "values": {"electron_phonon_coupling_lambda": null, "superconducting_temperature_K": null}, "structure": {"cell": {"a": 5.047}, "sites": [["La", "3c", 0, 0.5, 0.5], ["Sn", "1a", 0, 0, 0]], "relaxed_in": "r²SCAN", "starting_structure": "a calculated one from the Materials Project"}, "ground_state": {"method": "r²SCAN", "program": "dft", "energy_above_hull_meV_per_atom": 0, "magnetic_order": "ferromagnetic", "kind_of_order_is_decided_in_this_method": false}, "notes_on_the_results": {"notes": ["No value is given. The ground state has moments, which a run in PBEsol didn't keep, and this calculation is of the crystal without them.", "The run's numbers follow all the same. They may be far off.", "The DFT code relaxed the crystal again in r²SCAN, where its volume is 0.2% smaller. Linear response gave its harmonic phonons and their coupling to the electrons, on a mesh that stands for a supercell 15 Å wide. The electrons' smearing of 0.4 eV, with which the phonons were calculated, can hide a weak charge-density wave. For the sums over the Fermi surface, the phonons and their coupling were interpolated onto a much denser mesh.", "Coupling: λ = 1.71, with 1.49 states per eV per atom at r²SCAN's Fermi level. The density of states is averaged over much less than 0.1 eV, and a mean over that range differs from it. The phonons that couple have a logarithmic mean of 6.9 meV and a root mean square of 7.8 meV, so λ⟨ω²⟩ = 105 meV². That product goes inversely as the mass of the atoms that move, so it weighs light atoms most, and compares the strength of scattering only between crystals of like masses. The highest phonon is 14.5 meV.", "Phonons under 6.9 meV give half of λ. By wavevector, the 38% of the zone that couples most strongly gives half. The three lowest of the 12 branches give 51%. By the atoms that move, La gives 1.52 and Sn gives 0.19.", "Transition: the isotropic Eliashberg equations give 10.4 K with an assumed repulsion of μ* = 0.13 at the phonons' root mean square energy, 11.6 K with 0.10 and 9.3 K with 0.16. McMillan's formula gives 9.5 K, and Allen and Dynes's 10.7 K.", "The anisotropic equations, which let the gap vary over the Fermi surface as it can in a clean crystal, and follow the density of states away from the Fermi level, give 10.6 K. At a quarter of that temperature, the middle 90% of the states at the Fermi level have gaps of 1.90 to 2.29 meV, a spread of 19% of their mean.", "The coupling makes the electrons 1 + λ = 2.71 times as heavy, and with that their heat capacity over the temperature is γ = 38.20 mJ/(mol K²) per formula unit. The bands alone give a plasma energy of E = 4.3 eV and a Fermi speed of v = 0.39 × 10⁶ m/s, in the mean over directions. Without defects, the London penetration depth is then ħc√(1 + λ)/E = 76 nm. Mitrović's fit gives a superconducting gap of Δ = 2.03 meV for the isotropic transition, and so a coherence length of ħv/(πΔ(1 + λ)) = 14.7 nm.", "With an eighth of the points on the mesh for the Fermi surface, λ comes out 2% lower, and the transition 0.2 K lower. The full mesh's density of states is within 3% of the converged one. The phonons' own mesh wasn't refined. The phonons were calculated directly at none of the wavevectors that would double the primitive cell, so an instability there could be missed.", "Its λ is over 1.3, and one so large is often overstated. In our test, three compounds with one got about two to four times the λ that measurements give. Spin fluctuations are left out, and if they are strong here they would lower the transition, or remove it.", "The remaining notes are on the crystal's structure and ground state.", "Learned potentials relaxed some other structures of this formula and put them higher, and DFT didn't calculate them, so one may still be lower.", "The magnetic order is undecided, since the lowest states are too close to rank with confidence. DFT often gives a metal weak moments that the real one lacks, so this one's may not be real."]}, "run_times": {"this_property": ["r²SCAN single point (4 atoms, 5×5×5 k-mesh): 5 s on 4 vCPUs (AMD EPYC).", "r²SCAN relaxation (4 atoms, 500 k-points, 4 steps): 10 s on 4 vCPUs (AMD EPYC).", "r²SCAN relaxation (4 atoms, 13×13×13 k-mesh, 2 steps): 5 s on 16 vCPUs (AMD EPYC).", "r²SCAN DFPT electron–phonon coupling with its ground state, Boltzmann resistivity and Eliashberg equations (4 atoms, 9×9×9 k-mesh, 3×3×3 q-mesh, 20×20×20 fine k- and q-mesh): 4.4 min on 16 vCPUs (AMD EPYC).", "Together these used 72 vCPU-minutes."]}}